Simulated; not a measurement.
{"formula": "LaAsP4", "space_group": "P2_1/m", "property": "Seebeck coefficient against doping and temperature", "of": {"carriers": "holes"}, "method": {"name": "Boltzmann equation at a constant relaxation time, on HSE06's bands with spin–orbit coupling, as our own script fitted them to its levels and r²SCAN's", "program": "The DFT code and BoltzTraP2 26.3.1", "known_error": "In our tests on 16 doped crystals with gaps under 1 eV in r²SCAN, it missed 66 measured coefficients by 20 μV/K in the median, and nine in ten by under 70. Our checks add no k-points between the lines that a note describes, so a value can occasionally be off by several times what they show, above all where many bands cross near an edge, as in a supercell."}, "notes": ["The undoped values hang on the gap, and the coefficient above all on the assumption that electrons and holes have the same relaxation time. At 300 K they hold only for a perfect crystal, since a real one's defects can outnumber so few carriers.", "Each mass is that of one parabolic band with as many holes and the same conductivity or Seebeck coefficient. Those are of the holes alone, and count the undoped crystal's own among them.", "The values without an axis are for grains of all orientations side by side. In so low a symmetry the axes are the conductivity's principal ones, which are found anew at each doping and temperature.", "While one sign of carrier conducts, the coefficient depends on how the relaxation time changes with energy, and not on its length. The second set of values has scattering in proportion to the density of states, which in doped crystals missed measurements by more, nearly always falling short, and sometimes had the wrong sign.", "The highest power factor is sought among the dopings of 10¹⁷ to 10²¹ per cm³ that give the coefficient the carriers' own sign, and leave the Fermi level within 0.5 eV of the gap.", "Doping only moves the Fermi level in the static crystal's bands, which is crude at 10²¹ per cm³. Phonon drag and polarons are left out, and whether the crystal can be so doped or so heated isn't calculated."], "caution": "Some of these results are doubtful; see the notes after them.", "structure": {"cell": {"a": 5.132, "b": 9.862, "c": 5.597, "beta": 102.21}, "sites": [["La", "2e", 0.0085, 0.25, 0.1488], ["As", "2e", 0.7101, 0.25, 0.5921], ["P", "4f", 0.2975, 0.0265, 0.8989], ["P", "4f", 0.3803, 0.0841, 0.5507]], "relaxed_in": "r²SCAN", "starting_structure": "a calculated one, made by putting other elements into a structure from the Materials Project or the Crystallography Open Database and relaxing it with the learned potential PET-OMat"}, "values": {"net_doping_per_cm3": [1e+18, 1e+19, 1e+20, 1e+21], "seebeck_coefficient_microvolt_per_K": {"300 K": [556, 362, 196, 63], "600 K": [607, 476, 284, 104], "900 K": [-86, 403, 322, 132]}, "seebeck_coefficient_with_scattering_by_density_of_states_microvolt_per_K": {"300 K": [449, 256, 102, 57], "600 K": [231, 388, 212, 85], "900 K": [-376, null, 262, 106]}, "seebeck_coefficient_by_axis_microvolt_per_K": {"best conducting": {"300 K": [552, 358, 188, 58], "600 K": [628, 467, 274, 97], "900 K": [18, 439, 314, 124]}, "second": {"300 K": [557, 366, 215, 74], "600 K": [null, 498, 306, 117], "900 K": [-201, 302, 340, 145]}, "third": {"300 K": [580, 386, 220, 70], "600 K": [null, 496, 303, 115], "900 K": [-176, 376, 337, 144]}}, "conductivity_over_relaxation_time_1e18_per_ohm_m_s": {"300 K": [0.028, 0.28, 2.6, 23], "600 K": [0.026, 0.24, 2.4, 21], "900 K": [0.16, 0.25, 2.2, 19]}, "conductivity_over_relaxation_time_by_axis_1e18_per_ohm_m_s": {"best conducting": {"300 K": [0.063, 0.62, 5.7, 44], "600 K": [0.053, 0.5, 4.9, 41], "900 K": [0.24, 0.48, 4.3, 37]}, "second": {"300 K": [0.012, 0.11, 1.0, 12], "600 K": [0.012, 0.11, 1.1, 12], "900 K": [0.13, 0.14, 1.1, 11]}, "third": {"300 K": [0.01, 0.1, 1.0, 11], "600 K": [0.012, 0.11, 1.1, 11], "900 K": [0.1, 0.13, 1.1, 10]}}, "undoped_seebeck_coefficient_microvolt_per_K": {"300 K": -412, "600 K": -238, "900 K": -181}, "undoped_seebeck_coefficient_with_scattering_by_density_of_states_microvolt_per_K": {"300 K": -955, "600 K": -544, "900 K": -380}, "undoped_seebeck_coefficient_by_axis_microvolt_per_K": {"best conducting": {"300 K": null, "600 K": -128, "900 K": -111}, "second": {"300 K": -681, "600 K": -340, "900 K": -238}, "third": {"300 K": null, "600 K": -351, "900 K": -258}}, "undoped_conductivity_over_relaxation_time_1e18_per_ohm_m_s": {"300 K": 8e-06, "600 K": 0.012, "900 K": 0.17}, "undoped_conductivity_over_relaxation_time_by_axis_1e18_per_ohm_m_s": {"best conducting": {"300 K": 1.2e-05, "600 K": 0.017, "900 K": 0.25}, "second": {"300 K": 7.3e-06, "600 K": 0.011, "900 K": 0.15}, "third": {"300 K": null, "600 K": 0.0074, "900 K": 0.12}}, "undoped_carriers_of_each_sign_per_cm3": {"300 K": 88000000000000.0, "600 K": 1.4e+17, "900 K": 2.1e+18}, "fermi_level_below_the_valence_band_top_eV": {"300 K": [-0.09, -0.03, 0.04, 0.17], "600 K": [-0.26, -0.14, -0.01, 0.16], "900 K": [-0.37, -0.27, -0.09, 0.14]}, "conductivity_mass_in_electron_masses": {"300 K": [1.0, 1.0, 1.1, 1.2], "600 K": [1.2, 1.2, 1.2, 1.3], "900 K": [1.3, 1.3, 1.3, 1.4]}, "seebeck_mass_in_electron_masses": {"300 K": [1.6, 1.7, 2.0, 2.1], "600 K": [2.0, 2.0, 2.1, 1.9], "900 K": [1.9, 1.9, 1.9, 1.7]}, "highest_power_factor_over_relaxation_time_1e10_W_per_m_K2_s": {"300 K": 14, "600 K": 28, "900 K": 37}, "doping_at_that_power_factor_per_cm3": {"300 K": 4e+20, "600 K": 5e+20, "900 K": 6e+20}, "seebeck_coefficient_at_that_power_factor_microvolt_per_K": {"300 K": 121, "600 K": 163, "900 K": 176}, "gap_of_these_bands_eV": 0.63}, "ground_state": {"method": "r²SCAN", "program": "dft", "energy_above_hull_meV_per_atom": 4, "magnetic_order": "none"}, "notes_on_the_results": {"notes": ["The bands are r²SCAN's, corrected by a fit to HSE06's own levels at 55 k-points. Near the edges the fit misses a point that is left out of it by about 3 meV, on average.", "The bands have a gap of 0.63 eV, against a gap of 0.27 eV in r²SCAN with spin–orbit coupling. HSE06 was made self-consistent on a thin k-mesh, which can widen a narrow gap by about 0.05 eV. HSE06 places f bands only roughly, so these results would be unreliable if the narrow f bands of La lay near a band edge, which this calculation doesn't tell.", "Within 0.3 eV of their top, the valence bands have maxima at the zone-boundary point k = (0.5, 0, 0) (one valley), at the zone-boundary point k = (0.5, 0, 0) (one valley, 0.09 eV lower) and at the zone-boundary point k = (0.5, 0, −0.5) (one valley, 0.09 eV lower). Here k is in the reciprocal axes of the conventional cell. Valleys with a barrier of under 15 meV between them count as one. Where two bands cross, the interpolation can make the crossing look like a valley.", "The sums count the calculated bands' states within 1.2 eV of the band edges, with BoltzTraP2's limit on the Fermi function's argument (fd._FD_XMAX) set to 60. For the second set, our script finds the mean squared velocity at each energy in bins of 0.005 meV, on up to eight randomly shifted k-meshes.", "BoltzTraP2 interpolated the bands from 682 k-points that symmetry leaves distinct, and misses further points near the edges by about 1 meV. The crystal's lattice planes lie up to 9.9 Å apart, so each k-point near a band edge was put on a line of 12 across the zone, at right angles to those planes. As a check, the sums were repeated with lines of half as many, and with a Fourier series that is smoother from one line to the next, each time with other random shifts. That changes the given tables of Seebeck coefficients and conductivities by 5% or less, with a coefficient's size taken as at least 86 μV/K and at most 500. Any that it changes by over 5%, or doesn't give, is null, as is an axis's coefficient wherever its conductivity is. So is any mass or power factor that rests on one, or itself changes by over 10%, or whose best doping isn't settled.", "The undoped crystal's own electrons and holes change the coefficient by 10 μV/K or more up to 10¹⁸ per cm³ at 600 K and up to 10¹⁹ at 900 K, and the second set's often at heavier doping and lower temperature too. Those values, of which some even have their sign reversed, hang on the gap, and on giving electrons and holes the same relaxation time.", "The remaining notes are on the crystal's structure and ground state.", "In r²SCAN, a gap as narrow as this crystal's is often half the real one, or less."]}, "run_times": {"this_property": ["r²SCAN+SOC single point with band energies, 5 runs (12 atoms, 72 k-points): from 19 s (bands at 7 k-points) to 63 s (bands at 90 k-points) on 16 vCPUs, summing to 2.8 min.", "Gaussian-process model of a hybrid's correction to the bands, 3 runs: 1 s each on 4 vCPUs (Intel Xeon), summing to 3 s.", "HSE06+SOC single point with band energies, 2 runs (12 atoms, 12 k-points, light settings): 2.9 min (bands at 20 k-points) and 3.2 min (bands at 28 k-points) on 16 vCPUs (Intel Xeon).", "r²SCAN+SOC single point with band energies, 3 runs (12 atoms, 72 k-points): from 48 s (bands at 133 k-points) to 70 s (bands at 134 k-points) on 16 vCPUs (Intel Xeon), summing to 2.9 min.", "BoltzTraP2, band interpolation and Boltzmann transport, 3 runs (12 atoms, 7 bands): from 10 s to 14 s (both of those: 682 irreducible k-points) on 4 vCPUs (AMD EPYC), summing to 36 s.", "BoltzTraP2, band interpolation and search for valleys (12 atoms, 7 bands, 288 irreducible k-points): 5 s on 4 vCPUs (AMD EPYC).", "Together these used 3.2 vCPU-hours."]}}